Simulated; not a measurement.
{"formula": "NaCdCl3", "space_group": "R-3", "property": "electric field gradients and quadrupole couplings", "method": {"name": "r²SCAN+rVV10", "program": "dft", "known_error": "In our tests on 74 crystals, 83 quadrupole couplings of various elements lay typically 10% from the measured ones, and within 25% four times in five, though small ones can be far off."}, "notes": ["The gradients are for atoms at rest. Vzz is the tensor's principal value of largest size. A coupling is the size of eQVzz/h, for the isotope's tabulated quadrupole moment Q (Stone, IAEA, INDC(NDS)-0833, 2021).", "The remaining notes are on the crystal's structure and ground state.", "The gap of a halide in r²SCAN+rVV10 is typically 25 to 35% too narrow, by our tests."], "values": {"sites": {"Na": {"Vzz_1e21_V_per_m2": 0.121, "asymmetry": 0.0, "isotope": "23Na", "quadrupole_coupling_size_MHz": 0.305, "highest_NQR_line_MHz": 0.152}, "Cd": {"Vzz_1e21_V_per_m2": 0.84, "asymmetry": 0.0}, "Cl": {"Vzz_1e21_V_per_m2": -7.04, "asymmetry": 0.48, "Vzz_axis": "at 89° to its shortest bond (to Cd)", "isotope": "35Cl", "quadrupole_coupling_size_MHz": 13.9, "highest_NQR_line_MHz": 7.22}}}, "structure": {"cell": {"a": 6.727, "c": 18.522}, "sites": [["Na", "6c", 0, 0, 0.1476], ["Cd", "6c", 0, 0, 0.3435], ["Cl", "18f", 0.0156, 0.3668, 0.9193]], "relaxed_in": "r²SCAN+rVV10", "starting_structure": "a calculated one, made by putting other elements into a structure from the Materials Project or the Crystallography Open Database and relaxing it with the learned potential PET-OMat"}, "ground_state": {"method": "r²SCAN+rVV10", "program": "dft", "energy_above_hull_meV_per_atom": 6, "magnetic_order": "none"}, "notes_on_the_results": {"notes": ["By Löwdin's projections, Cl's p orbital along the axis of Vzz holds 1.96 electrons, and the two across it 1.88 each on average. These counts move charge from anions to cations, so they compare only between sites with like neighbours, and to about 0.03 electron. In our tests an imbalance of under 0.2 electron followed the gradient poorly."]}, "run_times": {"this_property": ["r²SCAN+rVV10 single point with electric field gradients (10 atoms, 196 k-points): 17 s on 4 vCPUs (Intel Xeon).", "r²SCAN+rVV10 single point (10 atoms, 196 k-points): 17 s on 4 vCPUs (Intel Xeon).", "Together these used 2.3 vCPU-minutes."]}}